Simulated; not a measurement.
{"formula": "CdTe", "space_group": "P6_3/m", "property": "refractive index and optical absorption", "method": {"name": "r²SCAN+rVV10 by independent particles, moved to HSE06's gap, without excitons, local fields, phonons or spin–orbit coupling", "program": "dft", "known_error": "In our tests on 54 crystals with direct gaps over 1.2 eV, it missed the refractive index measured below the gap by 3% on average, while Abbe numbers were about a quarter too high, and absorption near the edge was often only half the measured."}, "notes": ["If p, d or f levels of Te form a band edge, spin–orbit coupling mixes them, which can shrink the spread between polarisations.", "The onsets share the error of HSE06's gap. In our tests on 150 semiconductors to which it gave 1 to 4 eV, HSE06 missed the measured gap by 0.3 eV on average, and was up to about 1 eV too narrow in ionic ones.", "The remaining notes are on the crystal's structure and ground state.", "The gap in r²SCAN+rVV10 is typically 20 to 30% too narrow, by our tests.", "With spin–orbit coupling a gap in r²SCAN+rVV10 is usually too narrow, so it needn't be nearer the real one than the gap without."], "caution": "Some of these results are doubtful; see the notes after them.", "structure": {"cell": {"a": 11.182, "c": 4.702}, "sites": [["Cd", "6h", 0.075, 0.4188, 0.25], ["Te", "6h", 0.0884, 0.6834, 0.25]], "relaxed_in": "r²SCAN+rVV10", "starting_structure": "a calculated one from the Alexandria database"}, "values": {"refractive_index_at_long_wavelengths": 2.44, "electronic_permittivity": 5.95, "refractive_index_at_589_nm": 2.81, "refractive_index_at_589_nm_by_polarisation": {"across c": 2.82, "along c": 2.79}, "birefringence_at_long_wavelengths": 0.038, "birefringence_at_589_nm": 0.03, "abbe_number": null, "onset_of_direct_absorption_at_1_per_μm_eV": 1.82, "onset_above_band_gap_eV": 0.1, "onset_of_direct_absorption_at_10_per_μm_eV": 2.69, "direct_absorption_at_589_nm_per_μm": 4.3, "efficiency_of_an_ideal_solar_cell_0.5_μm_thick_by_direct_absorption_percent": 25.2}, "measured": ["Measured on CdTe (zincblende, F-43m): electronic permittivity 7.1 (300 K).", "Measured on CdTe (phase not stated): electronic permittivity 7.2 (single crystal, 80 K, polished on pitch, infrared reflectivity).", "Measured on CdTe (phase not stated): refractive index 2.84 (visible light, region of no absorption).", "Measured on CdTe (F-43m): refractive index 2.6 (at 10000 nm).", "Measured on CdTe (F-43m): refractive index 2.67 (at 2000 nm).", "Measured on CdTe (F-43m): refractive index 2.7 (at 3000 nm).", "Measured on CdTe (F-43m): refractive index 2.75 (below the absorption edge).", "Measured on CdTe (F-43m): refractive index 2.67 (below the gap)."], "ground_state": {"method": "r²SCAN+rVV10", "program": "dft", "energy_above_hull_meV_per_atom": 138, "magnetic_order": "none"}, "notes_on_the_results": {"notes": ["Every transition is moved up by 0.38 eV, which makes the least direct gap 1.72 eV, as in HSE06. That is also its band gap.", "The transition across r²SCAN+rVV10's least direct gap, at Γ, is allowed: its Kane energy 2|p|²/m is 3.63 eV, as a mean over polarisations (0.00 across c and 11 along c).", "Some polarisation reaches 1 per μm at 1.74 eV, and at 1.97 eV all of them do, a spread of 0.23 eV. By axis, it is first reached at 1.97 eV across c and 1.74 eV along c.", "Up to 9 eV, the mean ε₂, smoothed by 0.1 eV, has peaks of 10 at 4.4 eV and 7.8 at 6.0 eV.", "Light of 589 nm lies above the direct gap, so the index there is the real part of a complex one, which we haven't tested and which can change fast with the wavelength. The mean index rises by 0.0752 from 656 to 486 nm, for an Abbe number of 24.1, which doesn't count, since the crystal absorbs at or near those wavelengths.", "Sunlight (AM1.5G) offers 21.9 mA/cm² above the band gap of 1.72 eV, of which a film 500 nm thick on a mirror, with no reflection at its front, absorbs 19.2. With only the radiative loss of a perfect absorber with that gap, a film's efficiency would be 25.2%.", "Spin–orbit coupling, which is left out, narrows the least direct gap by 0.23 eV, and may move the onsets by as much. The absorption at 589 nm could then be much stronger.", "The remaining notes are on the crystal's structure and ground state.", "The crystal lies 138 meV per atom above another structure of this formula, a measured one (COD 9008840) in space group F-43m."]}, "run_times": {"this_property": ["HSE06 single point with band energies (12 atoms, 54 k-points, bands at 1 k-point): 41 s on 32 vCPUs (Intel Xeon).", "r²SCAN+rVV10 single point with independent-particle optics (12 atoms, 54 k-points, 193 bands, k·p interpolation between the k-points): 2.8 min on 4 vCPUs (Intel Xeon).", "r²SCAN+rVV10 single point with independent-particle optics (12 atoms, 54 k-points, 1 k-point for the optics, 22 empty bands): 76 s on 4 vCPUs (Intel Xeon).", "Together these used 38 vCPU-minutes."]}}